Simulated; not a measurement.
{"formula": "RbNa3Cu2As2", "space_group": "Pm", "property": "refractive index and optical absorption", "method": {"name": "r²SCAN by independent particles, moved to HSE06's gap, without excitons, local fields, phonons or spin–orbit coupling", "program": "dft", "known_error": "In our tests on 54 crystals with direct gaps over 1.2 eV, it missed the refractive index measured below the gap by 3% on average, while Abbe numbers were about a quarter too high, and absorption near the edge was often only half the measured."}, "notes": ["The onsets share the error of HSE06's gap. In our tests on 80 compounds of Cu or Ag, HSE06 missed the measured gap by 0.35 eV on average, and was usually too narrow."], "values": {"refractive_index_at_long_wavelengths": 2.77, "electronic_permittivity": 7.73, "refractive_index_at_589_nm": 3.41, "refractive_index_at_589_nm_by_polarisation": {"at 24° from a": 2.81, "at 39° from c": 3.34, "along b": 4.09}, "birefringence_at_long_wavelengths": 0.699, "birefringence_at_589_nm": 1.282, "abbe_number": null, "onset_of_direct_absorption_at_1_per_μm_eV": 1.45, "onset_above_band_gap_eV": 0.38, "onset_of_direct_absorption_at_10_per_μm_eV": 1.93, "direct_absorption_at_589_nm_per_μm": 18, "efficiency_of_an_ideal_solar_cell_0.5_μm_thick_by_direct_absorption_percent": 21.7}, "structure": {"cell": {"a": 5.582, "b": 5.361, "c": 6.52, "beta": 105.2}, "sites": [["Rb", "1a", 0, 0, 0], ["Na", "1a", 0.3668, 0, 0.6745], ["Na", "1b", 0.1108, 0.5, 0.3643], ["Na", "1b", 0.7567, 0.5, 0.6684], ["Cu", "2c", 0.5696, 0.2582, 0.191], ["As", "1a", 0.7931, 0, 0.4595], ["As", "1b", 0.3524, 0.5, 0.9063]], "relaxed_in": "r²SCAN", "starting_structure": "a calculated one from the Open Quantum Materials Database"}, "ground_state": {"method": "r²SCAN", "program": "dft", "energy_above_hull_meV_per_atom": 47, "magnetic_order": "none"}, "notes_on_the_results": {"notes": ["Every transition is moved up by 0.52 eV, which makes the least direct gap 1.43 eV, as in HSE06. The band gap in HSE06 is 1.07 eV, and without phonons nothing is absorbed between the two.", "The transition across r²SCAN's least direct gap, at Γ, is allowed: its Kane energy 2|p|²/m is 1.47 eV, as a mean over polarisations.", "Some polarisation reaches 1 per μm at 1.43 eV, and at 1.82 eV all of them do, a spread of 0.39 eV. The first polarisation lies along b and the last at 26° from a, 90° apart.", "Up to 8 eV, the mean ε₂, smoothed by 0.1 eV, has peaks of 6.4 at 2.2 eV and 9.2 at 3.5 eV.", "Light of 589 nm lies above the direct gap, so the index there is the real part of a complex one, which we haven't tested and which can change fast with the wavelength. The mean index doesn't rise from 656 nm to 486, where it is 3.44 and 3.03, so it has no Abbe number.", "The mean indices, the absorption, its onsets and the efficiency are from n and k averaged over the three principal polarisations, whose permittivities are the eigenvalues of the complex tensor. The electronic permittivity is the mean of those eigenvalues in the static limit, and so needn't be the mean index squared. At 589 nm the three polarisations have indices of 2.82, 3.33 and 4.09, and coefficients 4πk/λ of 5.0, 3.5 and 46 per μm. The onsets that are given for single polarisations are for linear ones, which needn't be these. Where the polarisations differ much, a real film or powder can be far from their mean, depending on its grains' size and orientation.", "Sunlight (AM1.5G) offers 44.7 mA/cm² above the band gap of 1.07 eV, of which a film 500 nm thick on a mirror, with no reflection at its front, absorbs 30.5 by direct transitions. With only the radiative loss of a perfect absorber with that gap, a film's efficiency would be 21.7%. With so indirect a gap a real film also absorbs with a phonon's help, as silicon does, and could be far more efficient.", "The remaining notes are on the crystal's structure and ground state.", "At its size, the gap in r²SCAN is typically 20 to 40% too narrow, by our tests, and can be under half the real one."]}, "run_times": {"this_property": ["HSE06 single point with band energies (8 atoms, 80 k-points, bands at 4 k-points): 39 s on 16 vCPUs (Intel Xeon).", "r²SCAN single point with independent-particle optics (8 atoms, 200 k-points, 100-point k-mesh for the optics, 88 bands, k·p interpolation between the k-points): 98 s on 4 vCPUs (Intel Xeon).", "r²SCAN single point with independent-particle optics (8 atoms, 200 k-points, 1 k-point for the optics, 13 empty bands): 83 s on 4 vCPUs (Intel Xeon).", "Together these used 22 vCPU-minutes."]}}